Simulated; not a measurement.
{"formula": "SrYAgTe3", "space_group": "P2_1/m", "property": "Bader charges", "method": {"name": "r²SCAN+rVV10, with Bader's analysis of the density", "program": "our DFT code", "known_error": "In our tests on over 100 crystals, our DFT code's and VASP's mean charges of an element differed by 0.01 e in the median, and by about 0.3 e at most, in perchlorates, where our DFT code's match a calculation with all the electrons."}, "notes": ["Sites are numbered by element in the order of the structure's list, and are given only where an element's atoms differ by 0.05 e or more.", "A Bader charge is not an oxidation state: in a salt it's usually smaller, and in an alloy it also counts how the atoms share the space.", "Our own script averages the atoms' charges, and gives any maximum of the density on a bond between two like atoms of a non-metal or metalloid to those atoms.", "The values leave out spin–orbit coupling.", "The remaining notes are on the crystal's structure and ground state.", "r²SCAN+rVV10 puts Cu's and Ag's filled d levels too high, so such a compound's gap is typically 0.6 to 1.1 eV too narrow, and can close.", "With spin–orbit coupling a gap in r²SCAN+rVV10 is usually too narrow, so it needn't be nearer the real one than the gap without."], "caution": "The crystal's structure or ground state is in some doubt; see the notes after the results.", "values": {"mean_charges_e": {"Ag": 0.02, "Sr": 1.5, "Y": 1.86, "Te": -1.13}, "charges_of_unlike_sites_e": {"Te1": -1.18, "Te2": -1.33, "Te3": -0.87}, "mean_basin_volumes_Å3": {"Ag": 21.3, "Sr": 20.6, "Y": 16.2, "Te": 43.4}}, "structure": {"cell": {"a": 8.887, "b": 4.399, "c": 9.931, "beta": 104.14}, "sites": [["Ag", "2e", 0.0811, 0.25, 0.082], ["Sr", "2e", 0.1962, 0.25, 0.751], ["Y", "2e", 0.6774, 0.25, 0.6661], ["Te", "2e", 0.0929, 0.25, 0.3694], ["Te", "2e", 0.5668, 0.25, 0.3434], ["Te", "2e", 0.7408, 0.25, 0.9816]], "relaxed_in": "r²SCAN+rVV10", "starting_structure": "a calculated one from the Open Quantum Materials Database"}, "ground_state": {"method": "r²SCAN+rVV10", "program": "our DFT code", "energy_above_hull_meV_per_atom": 0, "magnetic_order": "none"}, "notes_on_the_results": {"notes": ["The remaining notes are on the crystal's structure and ground state.", "The crystal's relaxation moved far from the starting structure."]}, "run_times": {"this_property": ["Our DFT code, r²SCAN+rVV10 single point with Bader charges (12 atoms, 100 k-points): 18 s on 16 vCPUs (AMD EPYC)."]}}